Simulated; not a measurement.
{"formula": "Ba2NiWO6", "space_group": "Fm-3m", "property": "sound speeds, the Debye temperature, and rough estimates of the thermal conductivity", "method": {"name": "Christoffel's equation for sound, starting from the crystal as relaxed in BLYP", "program": "dft", "run_in": "BLYP", "by_quantity": ["Debye temperature, longitudinal speed of sound, transverse speed of sound: BLYP, from the elastic constants"], "in_general": "The elastic constants, from strained cells in the ground state's own method, give the speeds and the Debye temperature. Cahill's model gives the conductivity of a glass, and Slack's formula a rough one for the crystal, with no scattering calculated and the anharmonicity guessed from Poisson's ratio. In our test on 51 measured crystals, with r²SCAN's elastic constants, Slack's was typically off by a factor of 2.6, either way. The ground state's own program gives the stresses. Our own scripts fit the elastic constants to them, and apply the published formulas."}, "values": {"longitudinal_sound_speed_of_a_polycrystal_in_km/s": 5.12, "shear_sound_speed_of_a_polycrystal_in_km/s": 2.78, "Debye_mean_of_the_sound_speeds_in_km/s": 3.07, "highest_sound_speed_in_any_direction_in_km/s": 5.47, "lowest_sound_speed_in_any_direction_in_km/s": 2.21, "acoustic_impedance_of_a_polycrystal_in_MRayl": 37.3, "Debye_temperature_from_the_elastic_constants_in_K": 380, "least_lattice_thermal_conductivity_at_300_K_by_Cahill's_model_in_W/(m_K)": 0.92, "lattice_thermal_conductivity_at_300_K_by_Slack's_formula_in_W/(m_K)": 6.2}, "structure": {"cell": {"a": 8.242}, "sites": [["Ba", "8c", 0.25, 0.25, 0.25], ["Ni", "4a", 0, 0, 0], ["W", "4b", 0.5, 0.5, 0.5], ["O", "24e", 0.2623, 0, 0]], "relaxed_in": "BLYP", "starting_structure": "a measured one from the Crystallography Open Database"}, "notes_on_the_results": {"notes": ["Sound, from the elastic constants by the DFT code's BLYP: in a polycrystal 5.12 km/s lengthwise and 2.78 in shear, from a bulk modulus of 116 GPa, a shear modulus of 56.4 GPa and a density of 7.27 g/cm³. Its acoustic impedance is 37.3 MRayl.", "The three waves' speeds in km/s are 4.74, 3.24 and 3.24 along a. Over all directions they range from 2.21 to 5.47.", "Debye temperature: 380 K, from a mean speed of 3.07 km/s, which is over the single crystal's directions and weights the slowest waves most.", "Cahill's model gives 0.92 W/(m K) at 300 K for the conductivity that its lattice would have as a glass, which is roughly the least that it could have.", "Slack's formula gives 6.2 W/(m K) at 300 K, for 10 atoms in the primitive cell and a Grüneisen parameter of 1.72, which is only guessed from Poisson's ratio, 0.29. No scattering of phonons was calculated."]}, "run_times": {"this_calculation": ["BLYP relaxation in a fixed cell for the elastic constants, 5 runs (20 atoms, 64 k-points, spin-polarised): from 7 s (3 steps) to 17 s (4 steps) on 16 vCPUs (AMD EPYC), summing to 68 s."]}}